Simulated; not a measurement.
{"formula": "C13H18N2OS", "space_group": "Cc", "property": "relaxed structure and formation energy", "method": {"name": "r²SCAN+rVV10", "program": "dft", "known_error": "On molecular and organic crystals with hydrogen in our tests, none with a Hubbard U, it put 14 formation energies 0.1 eV per atom below their measured enthalpies, and made volumes 5% too small, on average. Its competing phases and elements may have used any of our builds. Put on one zero, their energies agreed within 0.13 meV per atom in nine of ten, but about one magnetic run in fifty ended in another state."}, "notes": ["The hull is built from a list of measured and predicted phases of these elements, in the same method. Most of those were relaxed by a learned potential and then loosely by DFT, which in a few left the potential's cell as it was.", "The formation energy leaves out zero-point energy, which matters with so much hydrogen, and in our tests those of compounds rich in N–H bonds lay 0.06 to 0.19 eV per atom below their measured enthalpies.", "The cohesive energy is relative to free atoms, and not to free molecules.", "An organic compound can lie far above the hull and still keep, since its bonds change only over high barriers.", "The groups are judged by their atoms' distances, and leave out bonds to metals.", "A label such as C1 counts that element's sites, in the structure's order.", "The formation energy is relative to graphite, H₂ molecules, O₂ molecules, N₂ molecules and orthorhombic S₈.", "Our list of phases has no other structure of this formula, so none was compared.", "In a crystal of molecules, the gap in r²SCAN+rVV10 was typically 35 to 45% narrower than by G₀W₀ in our tests."], "values": {"formation_energy_eV_per_atom": -0.126, "energy_above_hull_meV_per_atom": 157, "cohesive_energy_eV_per_atom": 4.63, "band_gap_eV": 3.38, "gap_is_direct": false, "least_direct_gap_eV": 3.4, "density_g_per_cm3": 1.36, "volume_Å3_per_atom": 8.72, "magnetic_order": "none", "covalent_groups_of_non_metals_per_formula_unit": {"C13H18N2OS": 1}, "dimensions_of_bonding": 0, "is_polar": true, "nearest_neighbours_Å": {"H–N": 1.03, "C–H": 1.08, "C–N": 1.35, "C–O": 1.36, "C–C": 1.38, "C–S": 1.7}, "neighbours": {"C1": "2 C at 1.39 and 1.40 Å and 1 N at 1.41 Å", "C2, C7 and C13": "2 H at 1.09 to 1.10 Å (107 to 108° apart) and 2 C at 1.52 to 1.53 Å (C–C–C 110 to 112°)", "C3, C4, C6 and C8": "1 H at 1.08 to 1.09 Å and 2 C at 1.38 to 1.40 Å (C–C–C 120 to 121°)", "C5 and C10": "2 H at 1.08 to 1.10 Å (107° apart), 1 N at 1.46 to 1.47 Å and 1 C at 1.52 Å (N–C–C 111 to 112°)", "C9": "1 O at 1.36 Å and 2 C at 1.40 Å", "C11": "2 N at 1.35 and 1.36 Å (116° apart) and 1 S at 1.70 Å", "C12": "3 H (2 at 1.09 and 1 at 1.10 Å) and 1 O at 1.42 Å", "H1, H2, H3, H4, H5, H6, H7, H8, H9, H10, H11, H13, H14, H15, H16, H17 and H18": "1 C at 1.08 to 1.10 Å", "H12": "1 N at 1.03 Å, facing 1 S at 2.26 Å (N–H···S 154°)", "O": "2 C at 1.36 and 1.42 Å (117° apart)", "N1": "3 C (1 at 1.35, 1 at 1.46 and 1 at 1.47 Å)", "N2": "1 H at 1.03 Å and 2 C at 1.36 and 1.41 Å (C–N–C 126°)", "S": "1 C at 1.70 Å"}, "lowest_mixture_of_other_formulas": [{"formula": "(NH4)2S", "space_group": "Fm-3m", "share_of_atoms": 0.314, "formation_energy_eV_per_atom": -0.377, "structure_is_from": "OQMD"}, {"formula": "C", "share_of_atoms": 0.314}, {"formula": "CH4", "space_group": "I-43m", "share_of_atoms": 0.286, "formation_energy_eV_per_atom": -0.258, "structure_is_from": "the Materials Project"}, {"formula": "H2O", "space_group": "R-3", "share_of_atoms": 0.086, "formation_energy_eV_per_atom": -1.067, "structure_is_from": "the Materials Project"}], "energy_above_that_mixture_meV_per_atom": 157}, "structure": {"cell": {"a": 10.325, "b": 14.344, "c": 8.88, "beta": 111.81}, "sites": [["C", "4a", 0, 0.0125, 0], ["C", "4a", 0.0083, 0.3075, 0.4409], ["C", "4a", 0.0234, 0.1075, 0.9846], ["C", "4a", 0.0859, 0.0347, 0.6376], ["C", "4a", 0.0933, 0.3092, 0.7463], ["C", "4a", 0.128, 0.1541, 0.1066], ["C", "4a", 0.1377, 0.3628, 0.4521], ["C", "4a", 0.1902, 0.0117, 0.2617], ["C", "4a", 0.2106, 0.1069, 0.2472], ["C", "4a", 0.2561, 0.3449, 0.614], ["C", "4a", 0.2953, 0.4089, 0.8883], ["C", "4a", 0.3943, 0.1117, 0.5051], ["C", "4a", 0.4706, 0.1733, 0.0884], ["H", "4a", 0.0285, 0.2326, 0.4344], ["H", "4a", 0.0675, 0.3277, 0.8504], ["H", "4a", 0.0699, 0.1084, 0.6487], ["H", "4a", 0.1148, 0.4376, 0.4405], ["H", "4a", 0.1225, 0.2351, 0.758], ["H", "4a", 0.1481, 0.2275, 0.0952], ["H", "4a", 0.1741, 0.343, 0.3553], ["H", "4a", 0.2526, 0.027, 0.8688], ["H", "4a", 0.2851, 0.2708, 0.6205], ["H", "4a", 0.3322, 0.0805, 0.5687], ["H", "4a", 0.3481, 0.3852, 0.6251], ["H", "4a", 0.372, 0.4957, 0.7604], ["H", "4a", 0.3837, 0.217, 0.0871], ["H", "4a", 0.4203, 0.175, 0.8297], ["H", "4a", 0.4569, 0.0578, 0.4768], ["H", "4a", 0.438, 0.1004, 0.0875], ["H", "4a", 0.4643, 0.1643, 0.5812], ["H", "4a", 0.4579, 0.3551, 0.377], ["O", "4a", 0.3078, 0.1591, 0.3624], ["N", "4a", 0.2144, 0.3637, 0.7522], ["N", "4a", 0.3947, 0.4662, 0.8729], ["S", "4a", 0.2704, 0.3966, 0.0658]], "relaxed_in": "r²SCAN+rVV10", "before_relaxation": {"source": "a measured one from the Crystallography Open Database", "space_group": "Cc", "cell": {"a": 10.493, "b": 14.639, "c": 9.078, "beta": 113.02}, "sites": [["C", "4a", 0, 0.012, 0], ["C", "4a", 0.0125, 0.3079, 0.4419], ["C", "4a", 0.0219, 0.1049, 0.9836], ["C", "4a", 0.086, 0.0338, 0.6359], ["C", "4a", 0.0979, 0.3091, 0.7426], ["C", "4a", 0.1269, 0.1511, 0.1052], ["C", "4a", 0.1391, 0.3639, 0.4551], ["C", "4a", 0.19, 0.0124, 0.2595], ["C", "4a", 0.2097, 0.1051, 0.2442], ["C", "4a", 0.2567, 0.3451, 0.6122], ["C", "4a", 0.2969, 0.4094, 0.8845], ["C", "4a", 0.394, 0.1126, 0.5015], ["C", "4a", 0.4761, 0.1738, 0.0861], ["H", "4a", 0.0321, 0.2421, 0.437], ["H", "4a", 0.072, 0.3252, 0.8332], ["H", "4a", 0.0741, 0.0975, 0.6452], ["H", "4a", 0.1158, 0.4298, 0.447], ["H", "4a", 0.1228, 0.2436, 0.7515], ["H", "4a", 0.1422, 0.2142, 0.0933], ["H", "4a", 0.1671, 0.348, 0.366], ["H", "4a", 0.2469, 0.0195, 0.8535], ["H", "4a", 0.2849, 0.2803, 0.6157], ["H", "4a", 0.3369, 0.0873, 0.5551], ["H", "4a", 0.337, 0.3836, 0.6213], ["H", "4a", 0.392, 0.477, 0.7767], ["H", "4a", 0.3981, 0.2138, 0.0802], ["H", "4a", 0.4331, 0.1756, 0.8424], ["H", "4a", 0.4447, 0.063, 0.4757], ["H", "4a", 0.4455, 0.1096, 0.0829], ["H", "4a", 0.46, 0.1566, 0.5724], ["H", "4a", 0.4651, 0.3634, 0.3894], ["O", "4a", 0.3076, 0.1573, 0.3581], ["N", "4a", 0.2173, 0.3642, 0.7505], ["N", "4a", 0.3948, 0.4669, 0.8734], ["S", "4a", 0.2729, 0.3974, 0.0584]]}}, "measured": ["Measured at 180 K: a = 10.493 Å, b = 14.639 Å, c = 9.078 Å and β = 113.02° (Green Chemistry, 2012; COD 7208599). The relaxed volume is 4.9% smaller. In the measured cell, the relaxed fractional coordinates put every atom but H within 0.06 Å of its measured place, and every H within 0.35 Å. A measured place of H is often rough, above all where it was found with X-rays, which hardly see H and put it too near the atom that it is bonded to."], "notes_on_the_results": {"notes": ["DFT reaches this structure both by itself and after a learned potential has taken the relaxation's first steps. No distortion of lower symmetry was looked for, except any that an order of spins or orbitals brings, so the crystal may be unstable against one.", "The strongest bonds, judged by their lengths, form separate C₁₃H₁₈ON₂S groups, and the shortest contact between those is H–H at 2.04 Å. Between atoms other than H it is N–S at 3.22 Å.", "No moments survive from a start with parallel spins.", "The band gap is indirect, from the zone-boundary point k = (0, 1, 0) to a point near k = (0, 0, 0.33). The least direct gap lies at the zone-boundary point k = (0, 1, 0). Here k is in the reciprocal axes of the conventional cell."]}, "run_times": {"relaxation_and_ground_state": ["The learned potential PET-MAD, first guess at the structure, which DFT may not use (70 atoms): 53 s on 4 vCPUs (AMD EPYC).", "r²SCAN+rVV10 single point, 2 runs (70 atoms, spin-polarised): 19 s (16 k-points) and 29 s (3×3×3 k-mesh) on 16 vCPUs (AMD EPYC).", "r²SCAN+rVV10 relaxation, 3 runs (70 atoms): from 20 s (12 k-points, 11 steps) to 44 s (16 k-points, 13 steps) on 16 vCPUs, summing to 93 s.", "r²SCAN+rVV10 single point with band energies, 3 runs (70 atoms, 3×3×3 k-mesh): from 19 s (bands at 11 k-points) to 50 s (bands at 67 k-points) on 16 vCPUs (AMD EPYC), summing to 1.9 min.", "Together these used 72 vCPU-minutes."]}}